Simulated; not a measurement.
{"formula": "ZrNiSn", "space_group": "F-43m", "property": "relaxed structure and ground state", "method": {"name": "r²SCAN", "program": "VASP 6.6.1", "in_general": "The crystal is relaxed with density functional theory in VASP, a plane-wave PAW code, using r²SCAN, a meta-GGA functional, with spin. DFT starts from a learned potential's guess (PET-MAD or PET-OMat) where that lies near the starting structure, and from the starting structure too where the guess goes far. A few collinear magnetic orders are tried wherever a moment survives, and the relaxation keeps the starting symmetry unless such an order lowers it. All this is at 0 K, for perfectly ordered crystals, without zero-point energy, spin–orbit coupling, a Hubbard U or long-range dispersion forces. VASP gives the energies, forces and stresses, and our own optimiser moves the atoms and the cell, with the stress corrected for the finite cutoff."}, "values": {"volume_Å3_per_atom": 19.06, "density_g_per_cm3": 7.8, "formation_energy_eV_per_atom": -0.752, "cohesive_energy_eV_per_atom": 5.26, "band_gap_eV": 0.62, "least_direct_gap_eV": 1.16, "magnetic_order": "none"}, "structure": {"cell": {"a": 6.115}, "sites": [["Zr", "4a", 0, 0, 0], ["Ni", "4c", 0.25, 0.25, 0.25], ["Sn", "4b", 0.5, 0.5, 0.5]], "relaxed_in": "r²SCAN", "starting_structure": "a calculated one from the Materials Project", "before_relaxation": {"space_group": "F-43m", "cell": {"a": 6.115}, "sites": [["Zr", "4a", 0, 0, 0], ["Ni", "4c", 0.25, 0.25, 0.25], ["Sn", "4b", 0.5, 0.5, 0.5]]}}, "notes_on_the_results": {"notes": ["Relaxed ZrNiSn: space group F-43m, 3 atoms in the primitive cell, 19.06 Å³ per atom, 7.80 g/cm³", "Neighbours: Zr has 4 Ni at 2.65 Å and 6 Sn at 3.06 Å. Ni has 4 Zr at 2.65 Å and 4 Sn at 2.65 Å. Sn has 4 Ni at 2.65 Å and 6 Zr at 3.06 Å.", "Formation energy: −0.752 eV per atom, from ω-Zr (space group P6/mmm, lower in r²SCAN than its usual form), ferromagnetic fcc Ni (space group Fm-3m) and grey Sn (space group Fd-3m).", "Cohesive energy: 5.26 eV per atom, from free atoms. The elements' own are Zr 5.68, Ni 4.63, Sn 3.22. These all leave out spin–orbit coupling, which usually lowers a free atom's energy more than a bound one's, and so would probably lower the crystal's cohesive energy by up to about 0.17 eV per atom.", "Magnetism: no moments survive from a start with parallel spins.", "Band gap (r²SCAN): 0.62 eV, indirect, from Γ to X. The least direct gap is 1.16 eV, at X."]}, "run_times": {"this_calculation": ["VASP, r²SCAN single point, 3 runs (3 atoms): from 46 s (5×5×5 k-mesh, spin-polarised, light settings) to 58 s (8×8×8 k-mesh) on 4 vCPUs (AMD EPYC), summing to 2.5 min.", "The learned potential PET-OMat, finite-difference Hessian to precondition DFT's relaxation (3 atoms): 9 s on 4 vCPUs (AMD EPYC).", "VASP, r²SCAN relaxation (3 atoms, 6×6×6 k-mesh, 2 steps): 81 s on 4 vCPUs (AMD EPYC).", "VASP, r²SCAN single point with band energies (3 atoms, 7×7×7 k-mesh, bands at 90 k-points): 1.7 min on 4 vCPUs (AMD EPYC).", "Together these used 23 vCPU-minutes."]}}